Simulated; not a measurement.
{"formula": "SrGeO3", "space_group": "P2_12_12_1", "property": "orbital make-up of the electronic states", "method": {"name": "r²SCAN, with Löwdin's projections of the states", "program": "our DFT code", "known_error": "In our tests on 61 crystals, our DFT code and VASP agreed within 0.05 eV on a centre and 1 point on a share nine times in ten, but another choice of orbitals often changes a share by 10 to 60% of itself, and typically moves a centre by 0.1 eV, or by 0.3 for an early metal's d and 0.7 for a metal's p."}, "notes": ["Our DFT code projects the states on free atoms' orbitals, made orthogonal by Löwdin's method, and our own script averages over energy, so counts and shares are approximate.", "A shell's centre is the mean energy of the middle 80% of its filled states, over all its element's atoms, and its marks are the means around their 10% and 90% points. Its count includes its share of the bonds, so a formally empty shell has one too.", "What a shell has below the lowest energy that is counted, as in the 2s bands of N, O and F, is left out, so its count can be short.", "Energies are from the valence-band top, and states are counted down to −12 eV, or −17 for Ge 4s. A shell may have gaps between its marks, so its centre is a mean and needn't be a level. Weight in a distant band can pull a mark far out, and the centre too.", "The shares of the highest filled and the lowest empty state are means over any states that are degenerate with them. Those within 0.3 eV can differ, since a flatter band nearby can outweigh that state.", "The empty d shell of Sr is projected on for the shares, and not for the counts.", "The d shell of Sr is wide enough to take in part of the neighbours' states, so its weight in the filled states can be too high.", "The remaining notes are on the crystal's structure and ground state.", "The gap in r²SCAN is typically 20 to 30% too narrow, by our tests."], "caution": "Some of these results are doubtful; see the notes after them.", "values": {"filled_shells": {"Ge 4s": {"electrons_per_atom": 0.6, "centre_eV": -6.37, "lower_mark_eV": -9.2, "upper_mark_eV": -4.0}, "Ge 4p": {"electrons_per_atom": 1.0, "centre_eV": -3.32, "lower_mark_eV": -5.4, "upper_mark_eV": -1.6}, "O 2p": {"electrons_per_atom": 5.1, "centre_eV": -1.58, "lower_mark_eV": -4.7, "upper_mark_eV": -0.2}}, "shares_within_0.3_eV_of_the_valence_band_top_percent": {"O 2p": 96, "Sr 4d": 2, "the rest": 2}, "shares_within_0.3_eV_of_the_conduction_band_bottom_percent": {"Ge 4s": 15, "O 2p": 14, "Ge 4p": 1, "Sr 4d": 1, "the rest": 69}, "shares_of_the_highest_filled_state_percent": {"O 2p": 97, "Sr 4d": 1, "the rest": 1}, "shares_of_the_lowest_empty_state_percent": {"Ge 4s": 14, "O 2p": 12, "Ge 4p": 1, "the rest": 73}}, "structure": {"cell": {"a": 4.379, "b": 5.532, "c": 12.379}, "sites": [["Sr", "4a", 0.2186, 0.1742, 0.3635], ["Ge", "4a", 0.1769, 0.8152, 0.5806], ["O", "4a", 0.2292, 0.2841, 0.9453], ["O", "4a", 0.2308, 0.1236, 0.585], ["O", "4a", 0.2523, 0.3805, 0.1855]], "relaxed_in": "r²SCAN", "starting_structure": "a guess, made by putting other elements into another crystal's structure, and relaxing or resizing it with learned potentials"}, "ground_state": {"method": "r²SCAN", "program": "our DFT code", "energy_above_hull_meV_per_atom": 38, "magnetic_order": "none"}, "notes_on_the_results": {"notes": ["The rest of the states lies in shells that aren't named, such as most elements' outer s, or in no orbital, as between the atoms. At the conduction-band bottom it is so large that the named shells are a poor description. Most metals' empty p shells aren't projected on, so their neighbours' counts and shares take in part of that weight.", "The remaining notes are on the crystal's structure and ground state.", "The crystal lies 38 meV per atom above another structure of this formula, a measured one (COD 1530475) in space group P-1."]}, "run_times": {"this_property": ["Our DFT code, r²SCAN single point with density of states, 2 runs (20 atoms, 90 k-points, 650-point k-mesh for the density of states): 62 to 63 s each on 16 vCPUs (AMD EPYC).", "Of these, the runs added for the analysis of the shells (methods run: r²SCAN) used 17 vCPU-minutes.", "Of these, the runs added for the analysis of the band edges (methods run: r²SCAN) used 17 vCPU-minutes.", "A calculation may also rest on runs that weren't added for it."]}}